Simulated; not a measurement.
{"formula": "AgSnCl6", "space_group": "C2/m", "property": "refractive index and optical absorption", "method": {"name": "r²SCAN+rVV10 by independent particles, moved to HSE06's gap, without excitons, local fields, phonons or spin–orbit coupling", "program": "dft", "known_error": "We have no test on magnets, and in our tests on 54 other crystals with direct gaps over 1.2 eV, it missed the refractive index measured below the gap by 3% on average."}, "notes": ["The onsets share the error of HSE06's gap. We have no test on such magnets, and in our tests on 44 magnetic insulators of 3d metals HSE06 missed the measured gap by 0.7 eV on average.", "The remaining notes are on the crystal's structure and ground state.", "Without a U, the gap in r²SCAN+rVV10 of a compound with moments on an open d shell can be several times too narrow.", "r²SCAN+rVV10 can choose the wrong magnetic order, or give one to a crystal that really has none."], "caution": "Some of these results are doubtful; see the notes after them.", "structure": {"cell": {"a": 6.413, "b": 10.588, "c": 6.421, "beta": 111.76}, "sites": [["Ag", "2a", 0, 0, 0], ["Sn", "2d", 0, 0.5, 0.5], ["Cl", "4i", 0.2761, 0, 0.724], ["Cl", "8j", 0.247, 0.1614, 0.2473]], "relaxed_in": "r²SCAN+rVV10", "starting_structure": "a calculated one from the Alexandria database"}, "values": {"refractive_index_at_long_wavelengths": 2.17, "electronic_permittivity": 4.69, "refractive_index_at_589_nm": 2.14, "refractive_index_at_589_nm_by_polarisation": {"at 55° from a": 1.81, "at 34° from c": 2.04, "along b": 2.51}, "birefringence_at_long_wavelengths": 0.505, "birefringence_at_589_nm": 0.705, "abbe_number": null, "onset_of_direct_absorption_at_1_per_μm_eV": 1.68, "onset_above_band_gap_eV": 0.08, "onset_of_direct_absorption_at_10_per_μm_eV": 1.68, "direct_absorption_at_589_nm_per_μm": 0.93, "efficiency_of_an_ideal_solar_cell_0.5_μm_thick_by_direct_absorption_percent": 24.4}, "ground_state": {"method": "r²SCAN+rVV10", "program": "dft", "energy_above_hull_meV_per_atom": 2, "magnetic_order": "antiferromagnetic"}, "notes_on_the_results": {"notes": ["Every transition is moved up by 0.98 eV, which makes the least direct gap 1.68 eV, as in HSE06. The band gap in HSE06 is 1.60 eV, and without phonons nothing is absorbed between the two.", "The transition across r²SCAN+rVV10's least direct gap is weak: its Kane energy 2|p|²/m is 0.17 eV, as a mean over polarisations. No transition at that point up to 3.0 eV higher has a mean Kane energy of 1 eV. But absorption is strong just above that gap, so the transition across the least direct gap doesn't describe the edge.", "Some polarisation reaches 1 per μm at 1.68 eV, and at 2.13 eV all of them do, a spread of 0.45 eV. The first polarisation lies at 56° from c and the last at 25° from c, 74° apart. In between, the strongest absorption falls back to 1.2 per μm, at 2.08 eV.", "Up to 9 eV, the mean ε₂, smoothed by 0.1 eV, has peaks of 1.8 at 2.3 eV, 3.0 at 3.9 eV, 2.5 at 4.8 eV and 1.3 at 6.1 eV.", "Light of 589 nm lies above the direct gap, so the index there is the real part of a complex one, which we haven't tested and which can change fast with the wavelength. The mean index rises by 0.2463 from 656 to 486 nm, for an Abbe number of 4.7, which doesn't count, since the crystal absorbs at or near those wavelengths.", "Sunlight (AM1.5G) offers 25.5 mA/cm² above the band gap of 1.60 eV, of which a film 500 nm thick on a mirror, with no reflection at its front, absorbs 20.5 by direct transitions. With only the radiative loss of a perfect absorber with that gap, a film's efficiency would be 24.4%. That is as uncertain as the absorption near the edge.", "The shift exceeds the gap that it corrects, so the strength of the absorption near the edge is uncertain. Where that absorption is strong, the index is uncertain too, even at long wavelengths. In a magnet one shift for all transitions is crude, and those within an ion's own shell, which colour many such crystals, are missing. Local fields would lower the index and the absorption most for light polarised perpendicular to its layers. In our tests on four layered semiconductors, that index less the one within the layers was 0.2 to 0.6 too high, so a large birefringence may be half the real one, and a small one many times too small or of the wrong sign."]}, "run_times": {"this_property": ["HSE06 single point with band energies (16 atoms, 24 k-points, bands at 8 k-points, spin-polarised): 34 s on 16 vCPUs (AMD EPYC).", "r²SCAN+rVV10 single point with independent-particle optics (16 atoms, 108 k-points, 149 bands, k·p interpolation between the k-points, spin-polarised): 1.7 min on 16 vCPUs (Intel Xeon).", "r²SCAN+rVV10 single point with independent-particle optics (16 atoms, 108 k-points, 1 k-point for the optics, 25 empty bands, spin-polarised): 41 s on 16 vCPUs (Intel Xeon).", "Together these used 47 vCPU-minutes."]}}